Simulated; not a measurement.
{"formula": "LaPd3Sb2", "space_group": "C2/m", "property": "electric field gradients and quadrupole couplings", "method": {"name": "r²SCAN", "program": "our DFT code", "known_error": "In our tests on 74 crystals, 83 quadrupole couplings of various elements lay typically 10% from the measured ones, and within 25% four times in five, though small ones can be far off."}, "notes": ["The gradients are for atoms at rest. Vzz is the tensor's principal value of largest size. A coupling is the size of eQVzz/h, for the isotope's tabulated quadrupole moment Q (Stone, IAEA, INDC(NDS)-0833, 2021). A site's number counts its element's sites in the structure's order.", "Spin–orbit coupling is left out, which can move the gradients at and beside Sb. In our tests it moved some heavy elements' by next to nothing, and Bi's in Bi₂Se₃ by over half."], "caution": "Some of these results are doubtful; see the notes after them.", "structure": {"cell": {"a": 17.516, "b": 4.376, "c": 10.426, "beta": 106.4}, "sites": [["La", "2a", 0, 0, 0], ["La", "4i", 0.1586, 0, 0.7067], ["Pd", "2d", 0, 0.5, 0.5], ["Pd", "4i", 0.0472, 0, 0.3439], ["Pd", "4i", 0.2154, 0, 0.3839], ["Pd", "4i", 0.3319, 0, 0.0409], ["Pd", "4i", 0.3753, 0, 0.8035], ["Sb", "4i", 0.1991, 0, 0.1187], ["Sb", "4i", 0.3585, 0, 0.5449], ["Sb", "4i", 0.4697, 0, 0.2246]], "relaxed_in": "r²SCAN", "starting_structure": "a calculated one from the Alexandria database"}, "values": {"sites": {"La1": {"Vzz_1e21_V_per_m2": 5.32, "asymmetry": 0.8, "isotope": "139La", "quadrupole_coupling_size_MHz": 26.5, "highest_NQR_line_MHz": 5.28}, "La2": {"Vzz_1e21_V_per_m2": 3.32, "asymmetry": 0.19, "isotope": "139La", "quadrupole_coupling_size_MHz": 16.5, "highest_NQR_line_MHz": 3.53}, "Pd1": {"Vzz_1e21_V_per_m2": 4.14, "asymmetry": 0.96, "isotope": "105Pd", "quadrupole_coupling_size_MHz": 66.0, "highest_NQR_line_MHz": 17.6}, "Pd2": {"Vzz_1e21_V_per_m2": -3.4, "asymmetry": 0.61, "isotope": "105Pd", "quadrupole_coupling_size_MHz": 54.3, "highest_NQR_line_MHz": 15.3}, "Pd3": {"Vzz_1e21_V_per_m2": -1.53, "asymmetry": 0.6, "isotope": "105Pd", "quadrupole_coupling_size_MHz": 24.3, "highest_NQR_line_MHz": 6.88}, "Pd4": {"Vzz_1e21_V_per_m2": -2.37, "asymmetry": 0.01, "isotope": "105Pd", "quadrupole_coupling_size_MHz": 37.8, "highest_NQR_line_MHz": 11.3}, "Pd5": {"Vzz_1e21_V_per_m2": -2.35, "asymmetry": 0.14, "isotope": "105Pd", "quadrupole_coupling_size_MHz": 37.5, "highest_NQR_line_MHz": 11.2}, "Sb1": {"Vzz_1e21_V_per_m2": -10.3, "asymmetry": 0.59, "Vzz_axis": "at 57° to its shortest bond (to Pd)", "isotope": "121Sb", "quadrupole_coupling_size_MHz": 135, "highest_NQR_line_MHz": 38.3}, "Sb2": {"Vzz_1e21_V_per_m2": -5.9, "asymmetry": 0.65, "Vzz_axis": "at 87° to its shortest bond (to Pd)", "isotope": "121Sb", "quadrupole_coupling_size_MHz": 77.5, "highest_NQR_line_MHz": 21.7}, "Sb3": {"Vzz_1e21_V_per_m2": 12.1, "asymmetry": 0.1, "Vzz_axis": "towards a neighbouring Pd", "isotope": "121Sb", "quadrupole_coupling_size_MHz": 159, "highest_NQR_line_MHz": 47.7}}}, "ground_state": {"method": "r²SCAN", "program": "our DFT code", "energy_above_hull_meV_per_atom": 0, "magnetic_order": "none"}, "notes_on_the_results": {"notes": ["By Löwdin's projections, Sb1's p orbital along the axis of Vzz holds 1.25 electrons, and the two across it 1.17 each on average; Sb2's p orbital along the axis of Vzz holds 1.20 electrons, and the two across it 1.15 each on average; Sb3's p orbital along the axis of Vzz holds 1.11 electrons, and the two across it 1.25 each on average. These counts move charge from anions to cations, so they compare only between sites with like neighbours, and to about 0.03 electron. In our tests an imbalance of under 0.2 electron followed the gradient poorly.", "The gradient at Pd1, Pd2, Pd3, Pd4 and Pd5 is what is left of large parts that cancel. In our repeats of gradients over 0.3 × 10²¹ V/m² that passed our other checks, our DFT code's and VASP's sizes differed by over a quarter at 3 of 36 sites of Pd and 12 of 55 of Pt.", "At La1, La2, Pd1, Pd2, Pd3, Pd4 and Pd5, a coarser mesh of k-points may change the gradient by up to a quarter, or by 0.04 × 10²¹ V/m² where it is small.", "Where the asymmetry is near 1, Vzz's sign and axis say little."]}, "run_times": {"this_property": ["Our DFT code, r²SCAN single point with electric field gradients, 2 runs (18 atoms): 30 s (480 k-points) and 49 s (288 k-points) on 16 vCPUs.", "Our DFT code, r²SCAN single point (18 atoms, 288 k-points): 50 s on 16 vCPUs (Intel Xeon).", "Together these used 34 vCPU-minutes."]}}